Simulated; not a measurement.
{"formula": "Mg8PdPt2", "space_group": "Immm", "property": "Bader charges", "method": {"name": "r²SCAN, with Bader's analysis of the density", "program": "our DFT code", "known_error": "In our tests on over 100 crystals, our DFT code's and VASP's mean charges of an element differed by 0.01 e in the median, and by about 0.3 e at most, in perchlorates, where our DFT code's match a calculation with all the electrons."}, "notes": ["Sites are numbered by element in the order of the structure's list, and are given only where an element's atoms differ by 0.05 e or more.", "A Bader charge is not an oxidation state: in a salt it's usually smaller, and in an alloy it also counts how the atoms share the space.", "Our own script averages the atoms' charges, and gives any maximum of the density on a bond between two like atoms of a non-metal or metalloid to those atoms.", "Electrons between the atoms, as in an electride, count as an atom's unless the density has a maximum there.", "The values leave out spin–orbit coupling."], "values": {"mean_charges_e": {"Mg": 1.48, "Pd": -3.89, "Pt": -3.99}, "charges_of_unlike_sites_e": {"Mg1": 1.43, "Mg2": 1.48, "Mg3": 1.51}, "mean_basin_volumes_Å3": {"Mg": 6.9, "Pd": 48.7, "Pt": 48.1}}, "structure": {"cell": {"a": 4.383, "b": 7.3, "c": 12.519}, "sites": [["Mg", "4g", 0, 0.3096, 0], ["Mg", "4i", 0, 0, 0.1451], ["Mg", "8l", 0, 0.2188, 0.3414], ["Pd", "2b", 0, 0.5, 0.5], ["Pt", "4j", 0.5, 0, 0.3081]], "relaxed_in": "r²SCAN", "starting_structure": "a calculated one from the Alexandria database"}, "ground_state": {"method": "r²SCAN", "program": "our DFT code", "energy_above_hull_meV_per_atom": 34, "magnetic_order": "none"}, "run_times": {"this_property": ["Our DFT code, r²SCAN single point with Bader charges (11 atoms, 480 k-points): 35 s on 4 vCPUs (AMD EPYC)."]}}